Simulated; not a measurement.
{"formula": "Na3Fe2Cl8", "space_group": "C2/m", "property": "electric field gradients and quadrupole couplings", "method": {"name": "r²SCAN+U+rVV10 (U = 2.5 eV on Fe)", "program": "dft", "known_error": "In our tests on 74 crystals, none a known magnet or with a U, 83 quadrupole couplings lay typically 10% from the measured ones, but small ones can be far off, and in four salts with nearly degenerate d orbitals Fe's Mössbauer splittings were mostly 1.6 to 3 times too large."}, "notes": ["The gradients are for atoms at rest. Vzz is the tensor's principal value of largest size. A coupling is the size of eQVzz/h, for the isotope's tabulated quadrupole moment Q (Stone, IAEA, INDC(NDS)-0833, 2021). A site's number counts its element's sites in the structure's order.", "The gradients are those of the magnetic state, whose order, uneven filling of the orbitals or slight distortion can give a site a gradient or an asymmetry that the structure's symmetry forbids. Where it makes a site's atoms differ, the largest is given. An NQR line leaves out the hyperfine field of that order, which would split it.", "The remaining notes are on the crystal's structure and ground state.", "r²SCAN+U+rVV10 can choose the wrong magnetic order, or give one to a crystal that really has none."], "caution": "The crystal's structure or ground state is in some doubt; see the notes after the results.", "values": {"sites": {"Na1": {"Vzz_1e21_V_per_m2": 0.35, "asymmetry": 0.48, "isotope": "23Na", "quadrupole_coupling_size_MHz": 0.87, "highest_NQR_line_MHz": 0.451}, "Na2": {"Vzz_1e21_V_per_m2": 0.22, "asymmetry": 0.62, "isotope": "23Na", "quadrupole_coupling_size_MHz": 0.543, "highest_NQR_line_MHz": 0.289}, "Fe": {"Vzz_1e21_V_per_m2": 10.6, "asymmetry": 0.23}, "Cl1": {"Vzz_1e21_V_per_m2": 8.3, "asymmetry": 0.07, "Vzz_axis": "towards a neighbouring Fe", "isotope": "35Cl", "quadrupole_coupling_size_MHz": 16.4, "highest_NQR_line_MHz": 8.2}, "Cl2": {"Vzz_1e21_V_per_m2": 9.38, "asymmetry": 0.24, "Vzz_axis": "towards a neighbouring Fe", "isotope": "35Cl", "quadrupole_coupling_size_MHz": 18.5, "highest_NQR_line_MHz": 9.36}, "Cl3": {"Vzz_1e21_V_per_m2": 9.0, "asymmetry": 0.17, "Vzz_axis": "towards a neighbouring Fe", "isotope": "35Cl", "quadrupole_coupling_size_MHz": 17.8, "highest_NQR_line_MHz": 8.93}}}, "structure": {"cell": {"a": 12.895, "b": 7.86, "c": 6.77, "beta": 111.23}, "sites": [["Na", "2a", 0, 0, 0], ["Na", "4h", 0, 0.2671, 0.5], ["Fe", "4i", 0.3151, 0, 0.8701], ["Cl", "4i", 0.1234, 0, 0.7397], ["Cl", "4i", 0.3632, 0, 0.2256], ["Cl", "8j", 0.1272, 0.2635, 0.2482]], "relaxed_in": "r²SCAN+U+rVV10 (U = 2.5 eV on Fe)", "starting_structure": "a calculated one from the Alexandria database"}, "ground_state": {"method": "r²SCAN+U+rVV10", "program": "dft", "energy_above_hull_meV_per_atom": 54, "magnetic_order": "ferromagnetic", "kind_of_order_is_decided_in_this_method": false}, "notes_on_the_results": {"notes": ["By Löwdin's projections, Cl1's p orbital along the axis of Vzz holds 1.82 electrons, and the two across it 1.93 each on average; Cl2's p orbital along the axis of Vzz holds 1.79 electrons, and the two across it 1.93 each on average; Cl3's p orbital along the axis of Vzz holds 1.80 electrons, and the two across it 1.92 each on average. These counts move charge from anions to cations, so they compare only between sites with like neighbours, and to about 0.03 electron. In our tests an imbalance of under 0.2 electron followed the gradient poorly.", "At Na1, Na2 and Fe, a coarser mesh of k-points may change the gradient by up to a quarter, or by 0.04 × 10²¹ V/m² where it is small.", "The remaining notes are on the crystal's structure and ground state.", "The magnetic order is undecided, since the lowest states are too close to rank with confidence.", "The electrons with a U may settle in several states, and this is the lowest that a search found in this cell.", "The crystal comes out as a metal with its U, which suits insulators: a U favours moments, and an order of charges or orbitals that would open a gap can be missed."]}, "run_times": {"this_property": ["r²SCAN+U+rVV10 single point with electric field gradients, 2 runs (13 atoms, spin-polarised): 77 s (288 k-points) and 2.2 min (675 k-points) on 16 vCPUs (Intel Xeon).", "r²SCAN+U+rVV10 single point (13 atoms, 384 k-points, spin-polarised): 1.7 min on 16 vCPUs (Intel Xeon).", "Together these used 84 vCPU-minutes."]}}